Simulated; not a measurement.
{"material": "amorphous Ga₀.₆Ti₀.₄O₁.₇ on monolayer WSe₂", "family": "amorphous insulators on monolayer channels", "design": {"channel": "WSe2", "host": "Ga", "guest": "Ti", "share": 0.4, "nitrogen": 0}, "what": "one periodic stack of amorphous Ga₀.₆Ti₀.₄O₁.₇ and monolayer WSe₂, with two interfaces", "formula": "Ga30Ti20W12H8O89Se24", "method": "A stack is periodic, with one perfect trigonal prismatic sheet of 12 formula units between the two faces of a film of the insulator. The film was melted and quenched alone by the learned potential PET-MAD, with every mass set to 25 u, and four hydrogens on each face, which extra anions balance (two H₂O in an oxide). Restraints kept it within 21 Å, the anions apart, and each hydrogen on an anion near its face. That potential, with D3's dispersion, laid the sheet on the film and set the stack's height. Then r²SCAN+rVV10 relaxed its atoms for up to about eight steps at Γ, and r²SCAN at one other k-point lined up the sheet and the film's middle by the potentials at their atoms. The insulator's edges are medians over 6 cells of the glass alone, which PET-MAD quenched and r²SCAN relaxed. They are from PBE0 with 1/ε∞ of exact exchange, in one snapshot of PET-MAD's zero-point and 300 K vibrations. The sheet is cut from the 2H crystal, as r²SCAN+rVV10 relaxes that. Its edges are the free sheet's in HSE06, each moved as spin–orbit coupling moves r²SCAN's. The code is our DFT code, but for the crystal, the spin–orbit shifts and the glass's ε∞, which are VASP's.", "check_against_measurements": {"summary": "This method failed its check, against 20 barriers for holes by photoemission on MoS₂ and WS₂ of one or more layers. A change of insulator was 1.31 eV off (root mean square), where 0.5 was allowed and predicting no change gives 1.28. The values were 1.0 eV off, and the worst, one each of TiO₂ and ZnO, 2.5 eV. Three changes of channel on silica were 0.95 eV off, against 0.57. Six conduction edges by internal photoemission were from 0.4 eV too low to 1.4 eV too high. These figures are from before hydrogen was tethered to the anions in the melt. The channel's gap, which the barrier for electrons subtracts, is unchecked, as are the density, the permittivity and the bonds.", "properties": {}}, "caveats": ["The barriers rest on the dipoles of the film's faces, which the potential and the assumed amount of hydrogen set, and the standard errors leave that out. The potential feels no long-range field, and nothing keeps a film unpolarised. So a stack's barriers are for the film's middle, between faces whose own can differ by 2 eV. An insulator that is grown on a sheet may meet it quite differently, and its screening of the sheet's gap isn't included.", "A stack has a gap if r²SCAN gives it over 0.3 eV at its one k-point. The others are averaged in, and the mean is unsound if they are the majority.", "By our own rule, a cell is partly crystallised if its cations' strongest Bragg peak is over half a perfect crystal's. Glassy ones have 0.15 to 0.4 of it, and some lie between.", "The hybrid's gaps of these glasses can miss those of real films by about 2 eV either way. Silica's is 9.9 eV against a measured 8.9 (Afanas'ev and Stesmans, 2000).", "The quick quench leaves defects in some films, such as molecules of water, or silicon with under four anions."], "this_stack": {"electron_barrier_ev": 0.293, "hole_barrier_ev": 3.508, "r2scan_gap_at_one_k_point_ev": 1.352}, "mean_of_all_stacks": {"electron_barrier_ev": 0.249, "hole_barrier_ev": 3.554, "percent_with_a_gap": 100.0}, "partly_crystallised": false, "strongest_bragg_peak_of_the_cations": 0.256, "closest_pair_across_without_hydrogen": {"atoms": "Se–O", "angstrom": 2.83}, "hydrogens_on_no_anion": 0, "oxygens_with_two_or_more_hydrogens": 1, "quench_ps": 14.7, "structure_from_learned_potential": {"lattice_angstrom": [[11.424, 0.0, 0.0], [-5.712, 9.894, 0.0], [0.0, 0.0, 25.334]], "sites_fractional": [["W", 0.1502, 0.673, 0.0605], ["Se", 0.8166, 0.3382, 0.9963], ["Se", 0.8182, 0.3393, 0.1274], ["W", 0.316, 0.0045, 0.0629], ["Se", 0.9827, 0.6723, 0.9956], ["Se", 0.9844, 0.6718, 0.1273], ["W", 0.1508, 0.1715, 0.0623], ["Se", 0.8175, 0.8383, 0.9965], ["Se", 0.8179, 0.8391, 0.1283], ["W", 0.3178, 0.506, 0.0616], ["Se", 0.9846, 0.1717, 0.9964], ["Se", 0.984, 0.1727, 0.1272], ["W", 0.4855, 0.839, 0.0618], ["Se", 0.1511, 0.5054, 0.9954], ["Se", 0.1506, 0.5082, 0.1255], ["W", 0.4842, 0.3386, 0.0625], ["Se", 0.1509, 0.0051, 0.9967], ["Se", 0.15, 0.0053, 0.1285], ["W", 0.6514, 0.6726, 0.0625], ["Se", 0.318, 0.338, 0.9967], ["Se", 0.3175, 0.3395, 0.1275], ["W", 0.8176, 0.0048, 0.062], ["Se", 0.4855, 0.6723, 0.9963], ["Se", 0.4837, 0.6718, 0.1278], ["W", 0.6511, 0.1715, 0.0622], ["Se", 0.3193, 0.8406, 0.9961], ["Se", 0.3163, 0.8366, 0.1268], ["W", 0.8175, 0.5059, 0.0618], ["Se", 0.4826, 0.17, 0.9981], ["Se", 0.4844, 0.1719, 0.1281], ["W", 0.984, 0.8388, 0.0623], ["Se", 0.6503, 0.5055, 0.997], ["Se", 0.6512, 0.5055, 0.128], ["W", 0.9842, 0.3394, 0.0614], ["Se", 0.6518, 0.0059, 0.9962], ["Se", 0.6518, 0.0053, 0.1276], ["O", 0.5894, 0.622, 0.5926], ["O", 0.975, 0.3851, 0.4224], ["Ga", 0.2256, 0.9829, 0.7477], ["Ga", 0.778, 0.1702, 0.7629], ["O", 0.0961, 0.9909, 0.7922], ["Ga", 0.3881, 0.2588, 0.3196], ["O", 0.5233, 0.406, 0.2911], ["O", 0.7672, 0.6785, 0.8265], ["O", 0.6189, 0.265, 0.6396], ["O", 0.7093, 0.1515, 0.8288], ["Ti", 0.7817, 0.9487, 0.463], ["Ga", 0.15, 0.998, 0.5219], ["Ga", 0.7006, 0.295, 0.8475], ["O", 0.7517, 0.4619, 0.5507], ["Ga", 0.5587, 0.5717, 0.3103], ["Ti", 0.2364, 0.4358, 0.641], ["O", 0.1178, 0.5449, 0.7987], ["O", 0.6092, 0.913, 0.6436], ["O", 0.6492, 0.3646, 0.7886], ["O", 0.1254, 0.5082, 0.6056], ["O", 0.7005, 0.2952, 0.4144], ["Ti", 0.0505, 0.1596, 0.3393], ["O", 0.7272, 0.0698, 0.4316], ["O", 0.0211, 0.0243, 0.5587], ["O", 0.1251, 0.9186, 0.4554], ["Ga", 0.8948, 0.5966, 0.5138], ["O", 0.5714, 0.2355, 0.5049], ["Ga", 0.8115, 0.2543, 0.4514], ["O", 0.3912, 0.0555, 0.6508], ["O", 0.5329, 0.0308, 0.3407], ["O", 0.406, 0.5919, 0.292], ["O", 0.3196, 0.4575, 0.5741], ["Ti", 0.6559, 0.3114, 0.7172], ["Ga", 0.602, 0.6103, 0.4386], ["Ga", 0.0928, 0.5515, 0.4615], ["O", 0.4769, 0.4978, 0.7686], ["O", 0.3489, 0.1612, 0.7374], ["O", 0.8628, 0.709, 0.6318], ["Ga", 0.8456, 0.8673, 0.3104], ["O", 0.9605, 0.2459, 0.3152], ["O", 0.3478, 0.6026, 0.665], ["O", 0.1715, 0.5195, 0.3237], ["O", 0.2465, 0.1708, 0.4827], ["Ti", 0.4796, 0.4867, 0.5502], ["O", 0.5465, 0.4538, 0.4822], ["Ti", 0.9973, 0.359, 0.5586], ["O", 0.4267, 0.2496, 0.3926], ["O", 0.4929, 0.5844, 0.3794], ["O", 0.0284, 0.6171, 0.6944], ["O", 0.959, 0.2318, 0.7863], ["O", 0.8673, 0.3444, 0.6142], ["O", 0.9007, 0.9933, 0.3662], ["O", 0.1088, 0.887, 0.6866], ["O", 0.2323, 0.2728, 0.3045], ["Ti", 0.3687, 0.6483, 0.3654], ["Ga", 0.1086, 0.3976, 0.7699], ["O", 0.6071, 0.1295, 0.7222], ["Ga", 0.8044, 0.55, 0.7975], ["O", 0.8471, 0.7277, 0.5185], ["Ga", 0.6107, 0.5602, 0.7139], ["Ga", 0.1451, 0.9662, 0.2993], ["O", 0.6121, 0.3145, 0.9024], ["O", 0.9395, 0.7838, 0.36], ["Ga", 0.5548, 0.0582, 0.6535], ["Ga", 0.5423, 0.9895, 0.4102], ["O", 0.3206, 0.777, 0.3344], ["Ga", 0.2828, 0.0843, 0.4246], ["O", 0.7463, 0.9155, 0.534], ["O", 0.0864, 0.331, 0.5057], ["Ti", 0.755, 0.8976, 0.6894], ["O", 0.7346, 0.791, 0.4335], ["O", 0.7461, 0.9677, 0.2778], ["Ga", 0.1383, 0.6732, 0.3139], ["O", 0.1717, 0.8265, 0.2783], ["Ga", 0.606, 0.9228, 0.5649], ["Ga", 0.5077, 0.7007, 0.6318], ["O", 0.2181, 0.1109, 0.6238], ["Ti", 0.0556, 0.1092, 0.6286], ["O", 0.4433, 0.7511, 0.5701], ["O", 0.7149, 0.7089, 0.2883], ["O", 0.483, 0.6277, 0.4899], ["Ga", 0.3487, 0.3196, 0.7436], ["O", 0.7709, 0.5596, 0.723], ["O", 0.9646, 0.0346, 0.4625], ["Ti", 0.9384, 0.72, 0.6929], ["O", 0.1154, 0.2524, 0.398], ["O", 0.8952, 0.9839, 0.8247], ["Ti", 0.0438, 0.1249, 0.7738], ["O", 0.2597, 0.7978, 0.6263], ["O", 0.9985, 0.5115, 0.5259], ["Ti", 0.5813, 0.3415, 0.4366], ["O", 0.4765, 0.9326, 0.2391], ["O", 0.1537, 0.3884, 0.2192], ["O", 0.3111, 0.0063, 0.5476], ["Ti", 0.3952, 0.9495, 0.2977], ["O", 0.0434, 0.1112, 0.7055], ["Ga", 0.1337, 0.6871, 0.7608], ["O", 0.7653, 0.0148, 0.7349], ["O", 0.9722, 0.6214, 0.4456], ["Ga", 0.8772, 0.6106, 0.3844], ["Ti", 0.4062, 0.2382, 0.6437], ["O", 0.5319, 0.3803, 0.6943], ["Ga", 0.997, 0.9222, 0.41], ["O", 0.8712, 0.9493, 0.6336], ["Ga", 0.9738, 0.4421, 0.6713], ["O", 0.257, 0.5921, 0.4241], ["O", 0.8587, 0.8264, 0.7303], ["O", 0.2035, 0.2997, 0.7847], ["O", 0.6146, 0.7129, 0.6925], ["O", 0.984, 0.713, 0.7813], ["Ga", 0.2525, 0.675, 0.5808], ["O", 0.3376, 0.0842, 0.2917], ["O", 0.4109, 0.0274, 0.4409], ["O", 0.1027, 0.4055, 0.6981], ["O", 0.4838, 0.8028, 0.4089], ["O", 0.0108, 0.993, 0.277], ["Ga", 0.9986, 0.3986, 0.3512], ["O", 0.6973, 0.5235, 0.4041], ["Ti", 0.8957, 0.8334, 0.5755], ["Ga", 0.2492, 0.4341, 0.2791], ["O", 0.0595, 0.2601, 0.6088], ["Ti", 0.7073, 0.3002, 0.5721], ["O", 0.2706, 0.8565, 0.7631], ["O", 0.8341, 0.3468, 0.7238], ["O", 0.966, 0.5487, 0.3372], ["O", 0.2395, 0.6886, 0.5079], ["O", 0.1605, 0.0448, 0.3674], ["O", 0.8185, 0.2512, 0.5237], ["Ti", 0.4061, 0.7272, 0.4792], ["O", 0.304, 0.3341, 0.6733], ["Ga", 0.1163, 0.2159, 0.468], ["O", 0.8668, 0.4695, 0.8469], ["Ti", 0.218, 0.925, 0.624], ["O", 0.0702, 0.8439, 0.5733], ["O", 0.458, 0.3276, 0.5842], ["O", 0.5844, 0.0731, 0.5772], ["Ti", 0.9078, 0.8289, 0.7985], ["Ti", 0.4653, 0.0546, 0.5146], ["O", 0.5176, 0.9203, 0.4954], ["H", 0.0725, 0.3035, 0.2253], ["H", 0.4236, 0.8883, 0.2078], ["H", 0.6537, 0.9215, 0.2654], ["H", 0.7606, 0.0479, 0.2966], ["H", 0.5171, 0.2618, 0.8963], ["H", 0.8159, 0.9905, 0.8313], ["H", 0.5066, 0.5124, 0.8049], ["H", 0.9553, 0.4823, 0.836]]}, "structure_after_r2scan": {"lattice_angstrom": [[11.424, 0.0, 0.0], [-5.712, 9.894, 0.0], [0.0, 0.0, 25.334]], "sites_fractional": [["W", 0.1414, 0.7009, 0.0628], ["Se", 0.8087, 0.3669, 0.9979], ["Se", 0.8093, 0.3678, 0.1299], ["W", 0.3072, 0.0331, 0.0648], ["Se", 0.974, 0.7008, 0.9975], ["Se", 0.9753, 0.7003, 0.1295], ["W", 0.1429, 0.2008, 0.0642], ["Se", 0.8084, 0.8665, 0.9978], ["Se", 0.8085, 0.8672, 0.1301], ["W", 0.3082, 0.5341, 0.0638], ["Se", 0.9762, 0.2008, 0.998], ["Se", 0.9747, 0.2002, 0.1292], ["W", 0.476, 0.8676, 0.0638], ["Se", 0.142, 0.5339, 0.9972], ["Se", 0.142, 0.5369, 0.1287], ["W", 0.4759, 0.3681, 0.0643], ["Se", 0.142, 0.0339, 0.9983], ["Se", 0.1411, 0.0336, 0.1306], ["W", 0.6423, 0.7002, 0.0641], ["Se", 0.3091, 0.3673, 0.9981], ["Se", 0.3097, 0.3683, 0.1299], ["W", 0.8086, 0.0331, 0.0636], ["Se", 0.4758, 0.7007, 0.9981], ["Se", 0.4752, 0.7002, 0.1299], ["W", 0.6428, 0.2007, 0.0641], ["Se", 0.3095, 0.8686, 0.9979], ["Se", 0.3072, 0.8655, 0.1295], ["W", 0.8081, 0.5336, 0.0637], ["Se", 0.4731, 0.1986, 0.9999], ["Se", 0.4757, 0.2006, 0.1303], ["W", 0.975, 0.8674, 0.064], ["Se", 0.6416, 0.5336, 0.9978], ["Se", 0.6426, 0.5341, 0.1303], ["W", 0.9758, 0.3682, 0.0637], ["Se", 0.6423, 0.0342, 0.9977], ["Se", 0.6436, 0.0344, 0.1295], ["O", 0.5877, 0.6089, 0.5926], ["O", 0.977, 0.3772, 0.4225], ["Ga", 0.2273, 0.9766, 0.7449], ["Ga", 0.7789, 0.1626, 0.763], ["O", 0.0993, 0.9848, 0.79], ["Ga", 0.3909, 0.253, 0.3177], ["O", 0.5284, 0.403, 0.2918], ["O", 0.7706, 0.6704, 0.8248], ["O", 0.6154, 0.2552, 0.6392], ["O", 0.7096, 0.1453, 0.8285], ["Ti", 0.7858, 0.9401, 0.4616], ["Ga", 0.1491, 0.9891, 0.52], ["Ga", 0.6983, 0.2872, 0.8479], ["O", 0.7521, 0.454, 0.5512], ["Ga", 0.5598, 0.5677, 0.3102], ["Ti", 0.2325, 0.4201, 0.6383], ["O", 0.121, 0.5395, 0.7973], ["O", 0.613, 0.9063, 0.6429], ["O", 0.6524, 0.3568, 0.7865], ["O", 0.1137, 0.4928, 0.6058], ["O", 0.7009, 0.2845, 0.415], ["Ti", 0.0543, 0.1541, 0.3376], ["O", 0.7301, 0.0607, 0.4317], ["O", 0.0224, 0.0161, 0.5583], ["O", 0.1286, 0.911, 0.4539], ["Ga", 0.8943, 0.5868, 0.513], ["O", 0.5712, 0.2287, 0.5055], ["Ga", 0.8143, 0.2452, 0.451], ["O", 0.3911, 0.045, 0.6511], ["O", 0.5294, 0.0214, 0.3437], ["O", 0.407, 0.5867, 0.2932], ["O", 0.3154, 0.446, 0.5711], ["Ti", 0.6606, 0.3062, 0.7163], ["Ga", 0.604, 0.6016, 0.4387], ["Ga", 0.0958, 0.5435, 0.4623], ["O", 0.4815, 0.4908, 0.7689], ["O", 0.3481, 0.1559, 0.7329], ["O", 0.8621, 0.7012, 0.6309], ["Ga", 0.8467, 0.8667, 0.3082], ["O", 0.9606, 0.2376, 0.3152], ["O", 0.3401, 0.6046, 0.6522], ["O", 0.1739, 0.5119, 0.3264], ["O", 0.248, 0.1635, 0.4818], ["Ti", 0.4786, 0.4744, 0.5497], ["O", 0.547, 0.4439, 0.4823], ["Ti", 0.9922, 0.3466, 0.5576], ["O", 0.4295, 0.2435, 0.3913], ["O", 0.4937, 0.5748, 0.3802], ["O", 0.0304, 0.6096, 0.6928], ["O", 0.96, 0.2245, 0.7856], ["O", 0.8626, 0.3274, 0.6141], ["O", 0.9051, 0.9881, 0.3656], ["O", 0.1083, 0.88, 0.6848], ["O", 0.2347, 0.2675, 0.3019], ["Ti", 0.3697, 0.6401, 0.3671], ["Ga", 0.1098, 0.3901, 0.7697], ["O", 0.6112, 0.123, 0.7213], ["Ga", 0.8085, 0.5422, 0.7963], ["O", 0.8452, 0.7173, 0.5176], ["Ga", 0.6136, 0.5534, 0.7134], ["Ga", 0.1512, 0.963, 0.297], ["O", 0.6119, 0.3223, 0.8983], ["O", 0.9398, 0.7747, 0.3593], ["Ga", 0.5547, 0.0474, 0.6538], ["Ga", 0.5428, 0.9793, 0.4123], ["O", 0.3226, 0.7691, 0.3361], ["Ga", 0.2855, 0.0788, 0.4233], ["O", 0.7498, 0.9083, 0.5328], ["O", 0.0797, 0.3143, 0.5056], ["Ti", 0.7586, 0.8889, 0.6903], ["O", 0.7356, 0.782, 0.4326], ["O", 0.7585, 0.9725, 0.2745], ["Ga", 0.1417, 0.6648, 0.3146], ["O", 0.1794, 0.822, 0.2807], ["Ga", 0.6128, 0.9218, 0.5633], ["Ga", 0.5145, 0.6973, 0.6302], ["O", 0.2203, 0.1061, 0.6253], ["Ti", 0.0555, 0.0979, 0.6282], ["O", 0.454, 0.7502, 0.5671], ["O", 0.7141, 0.7078, 0.2887], ["O", 0.4867, 0.6193, 0.4904], ["Ga", 0.3515, 0.3146, 0.7445], ["O", 0.7742, 0.5538, 0.722], ["O", 0.9686, 0.0239, 0.4615], ["Ti", 0.9409, 0.7122, 0.6918], ["O", 0.1207, 0.2458, 0.3966], ["O", 0.8983, 0.9764, 0.8237], ["Ti", 0.0446, 0.1173, 0.7733], ["O", 0.26, 0.7907, 0.6241], ["O", 0.9928, 0.4964, 0.5243], ["Ti", 0.5826, 0.3331, 0.4359], ["O", 0.4899, 0.9229, 0.2432], ["O", 0.1477, 0.4024, 0.2216], ["O", 0.3107, 0.0033, 0.5482], ["Ti", 0.3975, 0.9409, 0.2983], ["O", 0.0441, 0.1045, 0.7047], ["Ga", 0.1367, 0.6809, 0.7593], ["O", 0.7681, 0.0082, 0.7343], ["O", 0.9764, 0.6156, 0.4456], ["Ga", 0.8806, 0.6039, 0.3843], ["Ti", 0.4097, 0.2294, 0.6446], ["O", 0.5368, 0.3749, 0.6933], ["Ga", 0.0014, 0.9148, 0.4075], ["O", 0.8706, 0.9398, 0.6329], ["Ga", 0.978, 0.4344, 0.6694], ["O", 0.2591, 0.584, 0.4262], ["O", 0.8604, 0.8191, 0.7298], ["O", 0.2047, 0.292, 0.7842], ["O", 0.6118, 0.7037, 0.6923], ["O", 0.9871, 0.7066, 0.7793], ["Ga", 0.2631, 0.6586, 0.5872], ["O", 0.3427, 0.0791, 0.2905], ["O", 0.4118, 0.022, 0.4417], ["O", 0.1085, 0.4009, 0.6978], ["O", 0.4844, 0.7932, 0.4108], ["O", 0.0159, 0.9908, 0.2772], ["Ga", 0.999, 0.3905, 0.351], ["O", 0.701, 0.5151, 0.4052], ["Ti", 0.895, 0.8236, 0.5746], ["Ga", 0.2504, 0.4305, 0.2783], ["O", 0.0632, 0.2522, 0.6092], ["Ti", 0.7054, 0.2906, 0.5719], ["O", 0.2734, 0.851, 0.7602], ["O", 0.8385, 0.3411, 0.7225], ["O", 0.9677, 0.5407, 0.3374], ["O", 0.2411, 0.6675, 0.5129], ["O", 0.1644, 0.0376, 0.3661], ["O", 0.8134, 0.2377, 0.5236], ["Ti", 0.4083, 0.7184, 0.4824], ["O", 0.3125, 0.339, 0.6742], ["Ga", 0.1167, 0.2067, 0.4663], ["O", 0.8679, 0.4608, 0.8454], ["Ti", 0.2191, 0.9169, 0.6219], ["O", 0.0697, 0.8351, 0.5718], ["O", 0.4559, 0.3174, 0.5842], ["O", 0.5833, 0.0653, 0.5776], ["Ti", 0.911, 0.8216, 0.7985], ["Ti", 0.4644, 0.0483, 0.5146], ["O", 0.5195, 0.9174, 0.4944], ["H", 0.0779, 0.3085, 0.2204], ["H", 0.4447, 0.8819, 0.2102], ["H", 0.6653, 0.9368, 0.2629], ["H", 0.793, 0.065, 0.2864], ["H", 0.527, 0.2439, 0.9076], ["H", 0.8201, 0.9835, 0.833], ["H", 0.5113, 0.5062, 0.8053], ["H", 0.9572, 0.4742, 0.8359]]}, "definitions": "The barrier for holes is the channel's valence edge less the insulator's, and that for electrons is the insulator's conduction edge less the channel's. By our own rule, the glass's valence edge passes over one filled level for every 20 anions, which in oxides usually puts it 0.2 to 0.7 eV under the highest, and with nitrogen can put it further. Its conduction edge passes over up to as many empty levels that are spread over fewer than ten atoms.", "run_times": ["r²SCAN and HSE06 on the channel in our DFT code, 2 runs (3 to 12 atoms): 24 to 45 s each on 16 vCPUs (AMD EPYC, Intel Xeon).", "melt, quench and vibrations of the glass with PET-MAD, 6 runs (116 atoms): 2,229 to 3,043 s each on 4 vCPUs (AMD EPYC).", "r²SCAN relaxation of the glass in our DFT code, 6 runs (116 atoms): 221 to 448 s each on 16 vCPUs (AMD EPYC).", "levels of the glass in our DFT code, once with HSE06 and twice with dielectric-dependent PBE0, 6 runs (116 atoms): 527 to 951 s each on 16 vCPUs (AMD EPYC, Intel Xeon).", "melt and quench of the film with PET-MAD, 16 runs (147 atoms): 1,095 to 5,265 s each on 4 vCPUs (AMD EPYC, Intel Xeon).", "relaxation of the sheet on the film with PET-MAD and D3, 16 runs (183 atoms): 230 to 842 s each on 4 vCPUs (AMD EPYC, Intel Xeon).", "r²SCAN+rVV10 relaxation of the stack in our DFT code, 16 runs (183 atoms): 98 to 645 s each on 16 vCPUs (AMD EPYC, Intel Xeon)."]}